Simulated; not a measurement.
{"formula": "Al2V4O9", "space_group": "C2/c", "property": "band gap", "method": {"name": "HSE06, without phonons or spin–orbit coupling", "program": "dft", "known_error": "In our tests on seven magnetic oxides of Ti or V, HSE06's gap was 0.9 to 2.2 eV wider than the measured one."}, "notes": ["Whether the gap is direct is judged in the zone of the magnetic cell, which is twice as large as the crystal's primitive cell and folds its bands.", "HSE06 can hold up moments and open a false gap in a compound that is really a metal, as many with one d electron or a mixed valence are.", "The remaining notes are on the crystal's structure and ground state.", "r²SCAN+U can choose the wrong magnetic order, or give one to a crystal that really has none.", "With a U, an order of the d orbitals can distort a crystal far more than it really does."], "caution": "The crystal's structure or ground state is in some doubt; see the notes after the results.", "values": {"band_gap_eV": 2.33, "gap_type": "direct", "least_direct_gap_eV": 2.33, "sizes_of_the_largest_moments_within_atomic_spheres_μB": {"V": 1.52}}, "structure": {"cell": {"a": 8.612, "b": 4.951, "c": 13.522, "beta": 90.79}, "sites": [["Al", "8f", 0.001, 0.0047, 0.1504], ["V", "8f", 0.1643, 0.5, 0.0169], ["V", "8f", 0.165, 0.4909, 0.8139], ["O", "4e", 0, 0.2917, 0.25], ["O", "8f", 0.0098, 0.3272, 0.914], ["O", "8f", 0.1467, 0.1419, 0.7525], ["O", "8f", 0.1605, 0.1953, 0.4141], ["O", "8f", 0.1735, 0.1471, 0.0859]], "relaxed_in": "r²SCAN+U (U = 1 eV on V)", "starting_structure": "a calculated one from the Alexandria database"}, "ground_state": {"method": "r²SCAN+U", "program": "dft", "energy_above_hull_meV_per_atom": 30, "band_gap_eV": 0.89, "magnetic_order": "antiferromagnetic", "kind_of_order_is_decided_in_this_method": false}, "notes_on_the_results": {"notes": ["The remaining notes are on the crystal's structure and ground state.", "The crystal's relaxation began in space group P-3c1 with 30 atoms in the primitive cell, and didn't keep that symmetry.", "The magnetic order is undecided, since the states that were compared may fill their orbitals differently.", "In rougher runs, whose k-points may differ, another magnetic order has nearly the lowest one's energy, and a gap in r²SCAN+U that is about 0.5 eV wider.", "Against the structure on which the magnetic orders were first compared, the lowest one's relaxation shifts atoms by up to 0.05 Å."]}, "run_times": {"this_property": ["HSE06 single point with band energies (60 atoms, 18 k-points, bands at 1 k-point, spin-polarised): 2.0 min on 32 vCPUs (AMD EPYC)."]}}